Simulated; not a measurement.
{"formula": "FrCeS2", "space_group": "P6_3/mmc", "property": "effective masses", "method": {"name": "r²SCAN+rVV10 without spin–orbit coupling or phonons, as the bare bands' conductivity masses, averaged over each edge's carriers at 300 K", "program": "The DFT code and BoltzTraP2 26.3.1"}, "notes": ["A carrier's mass is the harmonic mean over directions.", "The distance to the next band is the least at one k-point, among the states within 0.1 eV of the edge.", "A density-of-states mass is that of one band with both spins which would hold as many carriers.", "Spin–orbit coupling on its heavy atoms can change the masses markedly.", "The moments are held in their order, which a real crystal may have lost at 300 K. Another order, even of nearly the same energy, can halve or double a heavy mass.", "Values are capped at 50 mₑ. A heavier mass is only rough, and the interpolation's noise can make it far too light.", "The remaining notes are on the crystal's structure and ground state.", "Nearly all the compounds of Fr from which the hull is built are copies of like elements' compounds, so a missing competing phase is likelier than usual.", "r²SCAN leaves the 4f electron of trivalent Ce at the Fermi level, which can make an insulator a metal. A partly filled 4f shell has several states in r²SCAN, and a calculation can end in one that is up to 0.1 eV per atom above the lowest.", "Beside the open 4f shell of trivalent Ce, Eu or Yb, the gap in r²SCAN+rVV10 usually opens at the 4f levels, and was 4 to 8 times too narrow in our tests on five oxides.", "r²SCAN+rVV10 can choose the wrong magnetic order, or give one to a crystal that really has none."], "caution": "Some of these results are doubtful; see the notes after them.", "structure": {"cell": {"a": 4.269, "c": 16.335}, "sites": [["Fr", "2c", "1/3", "2/3", 0.25], ["Ce", "2a", 0, 0, 0], ["S", "4f", "1/3", "2/3", 0.5917]], "relaxed_in": "r²SCAN+rVV10", "starting_structure": "a guess, made by putting other elements into another crystal's structure, with its cell estimated from like compounds, by learned potentials and a fit to DFT's volumes"}, "values": {"electron_mass_mₑ": 0.76, "electron_masses_by_direction_mₑ": {"in the ab plane": 0.79, "along c": 0.72}, "electron_density_of_states_mass_mₑ": 0.96, "effective_density_of_conduction_states_at_300_K_per_cm3": 2.4e+19, "conduction_bottom_at": "M", "distance_to_the_next_conduction_band_of_its_spin_eV": 0.13, "distance_to_the_conduction_bottom_of_the_other_spin_eV": 0.13, "hole_mass_mₑ": 38, "hole_masses_by_direction_mₑ": {"in the ab plane": 26, "along c": "over 50"}, "hole_density_of_states_mass_mₑ": 20, "effective_density_of_valence_states_at_300_K_per_cm3": 2.3e+21, "valence_top_at": "K", "distance_to_the_next_valence_band_of_its_spin_eV": 0.0, "distance_to_the_valence_top_of_the_other_spin_eV": 2.06}, "ground_state": {"method": "r²SCAN+rVV10", "program": "dft", "energy_above_hull_meV_per_atom": 0, "magnetic_order": "ferromagnetic", "kind_of_order_is_decided_in_this_method": false}, "notes_on_the_results": {"notes": ["Holes, whose edge lies at K: 25.6 mₑ in the ab plane and 3900 along c, with a harmonic mean of 38.2. Their density-of-states mass, that of one band with both spins which would hold as many carriers as all their valleys do, is 20.2 mₑ. Two bands of one spin meet at the edge, to within 5 meV. The other spin's edge lies about 2.06 eV lower.", "The gap of these bands, 0.69 eV, is well under HSE06's, 2.86, so their edges may be other states than the real ones, or have other shapes.", "The conduction band may be cerium's 4f, which r²SCAN misplaces.", "The remaining notes are on the crystal's structure and ground state.", "The magnetic order is undecided, since the lowest states are too close to rank with confidence.", "The gap depends on the order: in r²SCAN+rVV10 and on the same k-points, another state, with opposed spins and no net moment, has a gap that is 0.08 eV wider."], "on_the_method": {"known_error": "We have no test on magnets or on bands as narrow as its holes', whose masses depend strongly on the functional, and whose real carriers often hop as small polarons."}}, "run_times": {"this_property": ["r²SCAN+rVV10 single point with band energies, 6 runs (8 atoms, 432 k-points, spin-polarised): from 37 s (bands at 68 k-points) to 1.8 min (bands at 320 k-points) on 16 vCPUs (Intel Xeon), summing to 5.8 min.", "BoltzTraP2, band interpolation and Boltzmann transport (8 atoms, 12 bands, 164 irreducible k-points): 32 s on 4 vCPUs (AMD EPYC).", "Together these used 95 vCPU-minutes."]}}